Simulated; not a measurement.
{"formula": "NaClF6", "space_group": "C2/m", "property": "effective masses", "method": {"name": "r²SCAN+rVV10 without spin–orbit coupling or phonons, as the bare bands' conductivity masses, averaged over each edge's carriers at 300 K", "program": "The DFT code and BoltzTraP2 26.3.1", "known_error": "In our tests against HSE06 with spin–orbit coupling, r²SCAN's mean masses were 8% off for the electrons of 12 semiconductors and 13% off for the holes of nine, which were mostly too light."}, "notes": ["A carrier's mass is the harmonic mean over directions.", "The distance to the next band is the least at one k-point, among the states within 0.1 eV of the edge.", "Coordinates of k are in the reciprocal axes of the conventional cell.", "The remaining notes are on the crystal's structure and ground state.", "The gap of a halide in r²SCAN+rVV10 is typically 25 to 35% too narrow, by our tests."], "structure": {"cell": {"a": 5.562, "b": 7.825, "c": 4.739, "beta": 102.2}, "sites": [["Na", "2a", 0, 0, 0], ["Cl", "2d", 0, 0.5, 0.5], ["F", "4i", 0.2348, 0, 0.6538], ["F", "8j", 0.1449, 0.3404, 0.753]], "relaxed_in": "r²SCAN+rVV10", "starting_structure": "a calculated one from the Alexandria database"}, "values": {"electron_mass_mₑ": 2.6, "electron_masses_by_direction_mₑ": {"at 19° from the normal to the ab plane": 1.4, "along b": 2.3, "at 19° from a": 41}, "electron_mass_within_layers_mₑ": 2.7, "electron_density_of_states_mass_mₑ": 5.8, "effective_density_of_conduction_states_at_300_K_per_cm3": 3.5e+20, "conduction_bottom_at": "zone-boundary point k = (0, 0, 0.5)", "distance_to_the_next_conduction_band_eV": 0.2, "hole_mass_mₑ": 2.7, "hole_masses_by_direction_mₑ": {"at 20° from [101]": 1.6, "along b": 2.3, "at 11° from [10−1]": 15}, "hole_mass_within_layers_mₑ": 2.9, "hole_density_of_states_mass_mₑ": 5.0, "effective_density_of_valence_states_at_300_K_per_cm3": 2.8e+20, "valence_top_at": "near k = (0.65, 0, 0.2)", "distance_to_the_next_valence_band_eV": 1.47}, "ground_state": {"method": "r²SCAN+rVV10", "program": "dft", "energy_above_hull_meV_per_atom": 52, "magnetic_order": "none"}, "run_times": {"this_property": ["r²SCAN+rVV10 single point with band energies, 2 runs (8 atoms, 96 k-points): 7 s (bands at 1 k-point) and 13 s (bands at 149 k-points) on 4 vCPUs (Intel Xeon).", "r²SCAN+rVV10 single point with band energies, 4 runs (8 atoms, 96 k-points): from 7 s (bands at 289 k-points) to 16 s (bands at 320 k-points) on 16 vCPUs, summing to 44 s.", "BoltzTraP2, band interpolation and Boltzmann transport (8 atoms, 3 bands, 670 irreducible k-points): 13 s on 4 vCPUs (AMD EPYC).", "Together these used 14 vCPU-minutes."]}}